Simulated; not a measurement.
{"formula": "Rb2BiNpSe4", "space_group": "P2/m", "property": "altermagnetism and spin splitting", "method": {"name": "r²SCAN+rVV10", "program": "dft", "known_error": "Its classing of a given order agreed with a second analysis for all 137 antiferromagnets in our tests, so it is as sure as the calculated order and structure."}, "notes": ["These values belong to the calculated collinear order, which may well not be the real one, and another order would have others.", "The values leave out spin–orbit coupling.", "The remaining notes are on the crystal's structure and ground state.", "A partly filled 5f shell has several states in r²SCAN, and a calculation can end in one that is up to 0.1 eV per atom above the lowest, with another gap and another ranking of the magnetic orders.", "The moments on neptunium are the spins alone, without the orbital moment, which opposes the spin and is usually as large or larger. The real moments on neptunium, and their order, may be quite different, or they may vanish.", "r²SCAN puts the filled 5f levels of neptunium too high and the empty ones too low, so the real gap may be much wider than r²SCAN's.", "The ground state's band edges weren't searched for again with spin–orbit coupling, so its gap with that may be too wide. The ground state's two gaps alone don't show whether spin–orbit coupling has inverted the bands.", "With spin–orbit coupling a gap in r²SCAN+rVV10 is usually too narrow, unless the bands are inverted, so it needn't be nearer the real one than the gap without.", "r²SCAN+rVV10 can choose the wrong magnetic order, or give one to a crystal that really has none."], "values": {"is_altermagnet": false, "largest_spin_moment_within_a_sphere_μB": 3.74}, "structure": {"cell": {"a": 7.485, "b": 4.313, "c": 8.287, "beta": 107.48}, "sites": [["Rb", "1a", 0, 0, 0], ["Rb", "1e", 0.5, 0.5, 0], ["Bi", "1f", 0, 0.5, 0.5], ["Np", "1g", 0.5, 0, 0.5], ["Se", "2m", 0.2355, 0, 0.7049], ["Se", "2n", 0.2668, 0.5, 0.2977]], "relaxed_in": "r²SCAN+rVV10", "starting_structure": "a calculated one from the Alexandria database"}, "ground_state": {"method": "r²SCAN+rVV10", "program": "dft", "energy_above_hull_meV_per_atom": 0, "magnetic_order": "antiferromagnetic"}, "notes_on_the_results": {"notes": ["In the calculated order, spins are opposed in all of the Np–Np pairs at 4.31 Å. The real crystal's pattern can be another.", "It isn't an altermagnet, since a translation takes one spin's atoms to the other's, which makes the two spins' bands the same at every k-point. None of the orders that were searched is one."]}}